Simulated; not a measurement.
{"formula": "Ni2PtTe6", "space_group": "C2/m", "property": "band gap", "method": {"name": "HSE06, without phonons or spin–orbit coupling, but for the values that name the coupling", "program": "dft", "known_error": "In our tests HSE06 closed several narrow gaps, of up to 0.3 eV, and an optical one of 0.75 eV. A zero can also be false where the real crystal has a lower symmetry."}, "notes": ["The calculation keeps the crystal's symmetry, so it could miss a gap that needs orbitals or charges to order, or atoms to pair."], "values": {"band_gap_eV": 0.0, "band_gap_with_spin_orbit_eV": 0.0}, "structure": {"cell": {"a": 12.595, "b": 3.919, "c": 8.579, "beta": 95.18}, "sites": [["Ni", "4i", 0.3303, 0, 0.6664], ["Pt", "2a", 0, 0, 0], ["Te", "4i", 0.1418, 0, 0.5222], ["Te", "4i", 0.1998, 0, 0.1428], ["Te", "4i", 0.4759, 0, 0.2067]], "relaxed_in": "r²SCAN+rVV10", "starting_structure": "a calculated one from the Alexandria database"}, "ground_state": {"method": "r²SCAN+rVV10", "program": "dft", "energy_above_hull_meV_per_atom": 6, "band_gap_eV": 0.0, "band_gap_with_spin_orbit_eV": 0.0, "magnetic_order": "none"}, "notes_on_the_results": {"notes": ["When HSE06 is made self-consistent with spin–orbit coupling, there is still no gap."]}, "run_times": {"this_property": ["HSE06 single point with band energies (9 atoms, 96 k-points, bands at 9 k-points): 39 s on 16 vCPUs (AMD EPYC).", "HSE06 single point (9 atoms, 96 k-points): 29 s on 16 vCPUs (AMD EPYC).", "r²SCAN+SOC single point with band energies (9 atoms, 144 k-points, with a search for the band edges over many further k-points): 27 s on 16 vCPUs (AMD EPYC).", "HSE06+SOC single point with band energies (9 atoms, 96 k-points, bands at 2 k-points): 3.9 min on 32 vCPUs (AMD EPYC).", "r²SCAN single point (9 atoms, 48 k-points): 7 s on 4 vCPUs (AMD EPYC).", "r²SCAN single point (9 atoms, 432 k-points): 15 s on 16 vCPUs (AMD EPYC).", "r²SCAN single point with band energies (9 atoms, 240 k-points, bands at 315 k-points): 23 s on 16 vCPUs (AMD EPYC).", "Together these used 2.7 vCPU-hours."]}}